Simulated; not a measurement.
{"formula": "PdP2O6", "space_group": "C2/c", "property": "relaxed structure and formation energy", "method": {"name": "r²SCAN", "program": "dft", "known_error": "On oxides and halides in our tests, it missed measured formation enthalpies by 0.07 eV per atom and volumes by 1% on average. Its competing phases and elements may have used any of our builds. Put on one zero, their energies agreed within 0.13 meV per atom in nine of ten, but about one magnetic run in fifty ended in another state."}, "notes": ["A learned potential took the relaxation's first steps, and DFT finished it. No distortion of lower symmetry was looked for, except any that an order of spins or orbitals brings, so the crystal may be unstable against one.", "The hull is built from a list of measured and predicted phases of these elements, in the same method. Most of those were relaxed by a learned potential and then loosely by DFT, which in a few left the potential's cell as it was.", "In our tests the cohesive energies of 22 transition metals missed by 0.4 eV per atom on average, and a compound carries its elements' errors in proportion.", "A label such as O1 counts that element's sites, in the structure's order.", "The formation energy is relative to fcc Pd (ferromagnetic in r²SCAN, unlike the real metal; the moments lower that metal by about 10 meV per Pd atom), black P (measured enthalpies usually start from red P or else from white P, which lies higher) and O₂ molecules.", "In our tests on compounds of Rh, Ir, Pd, Pt or Au with oxygen or a halogen, the gap in r²SCAN was typically 30 to 50% narrower than HSE06's, which may itself be too wide."], "structure": {"cell": {"a": 8.902, "b": 12.071, "c": 4.596, "beta": 96.81}, "sites": [["Pd", "4e", 0, 0.2265, 0.25], ["P", "8f", 0.2315, 0.4235, 0.4433], ["O", "8f", 0.1053, 0.107, 0.4964], ["O", "8f", 0.1127, 0.3419, 0.5023], ["O", "8f", 0.1995, 0.4648, 0.1139]], "relaxed_in": "r²SCAN", "before_relaxation": {"source": "a calculated one from the Alexandria database", "space_group": "C2/c", "cell": {"a": 9.252, "b": 12.225, "c": 4.678, "beta": 98.37}, "sites": [["Pd", "4e", 0, 0.2276, 0.25], ["P", "8f", 0.2322, 0.4234, 0.4472], ["O", "8f", 0.109, 0.1078, 0.4899], ["O", "8f", 0.1152, 0.343, 0.497], ["O", "8f", 0.2016, 0.4668, 0.1211]]}}, "values": {"formation_energy_eV_per_atom": -1.84, "energy_above_hull_meV_per_atom": 29, "cohesive_energy_eV_per_atom": 4.94, "band_gap_eV": 2.12, "gap_is_direct": false, "least_direct_gap_eV": 2.19, "density_g_per_cm3": 3.58, "volume_Å3_per_atom": 13.62, "magnetic_order": "none", "dimensions_of_bonding": 3, "is_polar": false, "nearest_neighbours_Å": {"P–O": 1.49, "Pd–O": 2.0}, "neighbours": {"Pd": "4 O at 2.00 Å [PdO₄ square]", "P": "4 O (2 at 1.49, 1 at 1.59 and 1 at 1.60 Å)", "O1": "1 P at 1.49 Å and 1 Pd at 2.00 Å (P–O–Pd 132°)", "O2": "1 P at 1.49 Å and 1 Pd at 2.00 Å (P–O–Pd 132°)", "O3": "2 P at 1.59 and 1.60 Å (135° apart)"}, "lowest_mixture_of_other_formulas": [{"formula": "Pd2P2O7", "space_group": "C2/c", "share_of_atoms": 0.611, "formation_energy_eV_per_atom": -1.638, "structure_is_from": "the Materials Project"}, {"formula": "P2O5", "space_group": "Pnma", "share_of_atoms": 0.389, "formation_energy_eV_per_atom": -2.118, "structure_is_from": "the Materials Project"}], "energy_above_that_mixture_meV_per_atom": -16}, "measured": ["Measured on P2PdO6 (Pmna): volume 13.41 Å³/atom (diffraction)."], "notes_on_the_results": {"notes": ["Through its 4 O, Pd shares corners with 4 P. Through its 4 O, P shares corners with 2 Pd and 2 P (P–O–P 135°).", "The crystal lies 29 meV per atom above another structure of this formula, a measured one (COD 1530535) in space group Pmna. That structure has a formation energy of −1.869 eV per atom and 13.6 Å³ per atom, and is listed with 18 atoms in its primitive cell. On its own mesh of k-points, that structure's gap is 2.2 eV in r²SCAN.", "No moments survive from a start with parallel spins.", "The band gap is indirect, from the zone-boundary point k = (0.5, 0.5, −0.5) to Γ. The least direct gap lies at a point near k = (0.14, 0.17, −0.11). Here k is in the reciprocal axes of the conventional cell."]}, "run_times": {"relaxation_and_ground_state": ["The learned potential PET-MAD, first guess at the structure, which DFT may not use (18 atoms): 18 s on 4 vCPUs (AMD EPYC).", "r²SCAN single point (18 atoms, 45 k-points, spin-polarised): 16 s on 4 vCPUs (AMD EPYC).", "r²SCAN single point (18 atoms, 144 k-points): 8 s on 16 vCPUs (AMD EPYC).", "r²SCAN relaxation (18 atoms, 45 k-points, 8 steps): 13 s on 16 vCPUs (AMD EPYC).", "r²SCAN single point with band energies, 2 runs (18 atoms, 45 k-points): 7 s (bands at 39 k-points) and 11 s (bands at 96 k-points) on 16 vCPUs (AMD EPYC).", "r²SCAN single point with band energies (18 atoms, 45 k-points, bands at 17 k-points): 13 s on 4 vCPUs (AMD EPYC).", "Together these used 14 vCPU-minutes."]}}